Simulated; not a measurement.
{"fragment": "AlI3", "formula": "AlI3", "covered_by": "iPr-dad*, 2 in the cell, or 1.2 a nm²", "abbreviations": {"iPr-dad": "1,4-diisopropyl-1,4-diazabutadiene, C8H16N2"}, "face": "NiAl(110)", "about": "Part of a network of reactions for the thermal atomic layer deposition of NiAl on itself. The slab was cut from the crystal at rev-vdW-DF2's lattice (a = 2.881 Å), and is 6.2 Å thick, with its lowest 50% of atoms held and Al and Ni outermost. In rev-vdW-DF2 it had the lowest surface energy of 8 endings of 5 low-index faces that aren't polar, each in its smallest cell, at chemical potentials midway between those of the film's equilibria with its two neighbouring solids. In rev-vdW-DF2's tests of this slab with Cl, CO and an adatom, a finer k-mesh than the energies' moved an energy of adsorption by up to 0.02 eV (1.2%), a wider cell (where the site was the same) by 0.01 eV (1.1%), and more held layers by 0.04 eV (2.9%), where the percentages are of those energies' mean size.", "method": "Plane-wave PAW DFT in our DFT code. rev-vdW-DF2 made the structures and vibrations, from starts that learned potentials proposed, and r²SCAN+rVV10, optB88-vdW and RPBE are single points on those structures. optB88-vdW is close kin to rev-vdW-DF2, so their agreement shows little. RPBE has no dispersion, so it binds large fragments too weakly, to the slab and to each other. A star marks what is adsorbed. Energies are electronic, with no zero-point energy unless they say so. PET-MAD ran with D3 dispersion. The slab is Al56Ni56, with its lowest 56 atoms held, in a cell of 1.64 nm² by 27.5 Å, with a dipole correction. Its k-mesh is 2×2 shifted for structures and 3×3 for energies, which are extrapolated from a Gaussian smearing of 0.2 eV. Each energy had a search for lower electronic states. rev-vdW-DF2's also tested for a magnet, and the other methods have spin only where it found one. In a bond or a structure the slab's atoms are marked (s) and the layer's (l), and z is from the slab's highest atom under the layer alone. Atoms count as bonded within 1.22 times the sum of their covalent radii plus 0.1 Å, and hollows of different stacking aren't told apart. Wavenumbers are with the slab held still, so by the reduced mass the stretch of a bond to one of its atoms is too low, by up to about half where that atom is much the lighter. The layer is held still too, so the stretch of a heavy atom's bond to one of its light atoms can be several times too low. The layer's copies are spectators, and whatever the equation names is added to them. Every structure has that same count, which stay whole on the slab but are arranged anew, and its energy is taken against the layer alone, as its own search arranged it, which needn't be the lowest way. What is added can squeeze the spectators into the rest of a small cell, which can cost more than on a wide face at this coverage. Only a metal atom that is added, bare or in a complex, may bond to spectators, and not if one of its ligands is their like. Any other bond to one counts as another species, and so as another step. Whether such a layer would form, or last at a process's temperature, isn't tested here.", "the_layer_alone_in_rev-vdW-DF2": {"copies_by_their_bonds": {"C to 1 Ni; N to 1 Al; N to 1 Al and 1 Ni": 2}}, "known_errors": ["Against 9 binding energies of H, O and small molecules on Ru, Rh and Ir, derived from measurements, the mean absolute error was 0.33 eV (29% of the mean size) in rev-vdW-DF2, 0.49 (43%) in r²SCAN+rVV10, 0.33 (29%) in optB88-vdW and 0.29 (25%) in RPBE. In rev-vdW-DF2, all of them were too strong. RPBE's error is mostly that of NH₃ and two alkanes, which it binds too weakly or not at all. In rev-vdW-DF2, 7 differences between them of over 0.2 eV (0.61 on average) were 25% off, and 100% had the right sign. So rev-vdW-DF2 missed our pass mark (0.2 eV and 25%, with differences under 50% off and 85% right in sign). Trends between faces are barely tested. No measured case had a halogen, a precursor or a large ligand, or was on Mo or a compound.", "In all 26 whole reactions that were checked against tabulated enthalpies (of metal halides, carbonyls and RuO₄), all four methods put the way from the gaseous precursor to the film too far uphill, by a mean 1.6 to 1.9 eV a molecule (47% to 57% of the mean size). Their spread doesn't show this error, and how it's shared among the steps is unknown.", "That check is of clean faces. Among spectators only two values were checked, water's binding among O on Ru and CO's barrier to burning among O on Rh (with 0.44 of a layer, against the measured 0.5), and the mean absolute error was 0.18 eV (20% of the mean size) in rev-vdW-DF2, 0.33 (37%) in r²SCAN+rVV10, 0.18 (21%) in optB88-vdW and 0.27 (30%) in RPBE. These are too few for a pass.", "A lower arrangement may exist. A fragment that is no step's reactant has seldom had such a start.", "Of 161 random states and tops on covered faces, a search twice as long from another seed found one lower by over 0.1 eV for 29 (18%), by 1.12 eV at most, and only a higher one for 25. It found one for 1 of the 2 that had none.", "In 14 random cases with no spin in the narrower cells, VASP's r²SCAN+rVV10 gave the saddles' heights over their two ends within 0.008 eV of this program's on average (1.0% of their mean size), and 0.04 eV at worst."], "search": "The learned potential PET-MAD relaxed 56 starts, and then 32 changes to the lowest. The starts brought the free molecule down onto the layer or into a hole in it, or took its poses from the clean face, so a lower form may lie behind a barrier. Some were set aside, as it broke up (5 starts). Another learned potential relaxed the lowest again. DFT relaxed 5 of the proposed structures.", "reaction": "AlI3(g) → AlI3*", "its_energy_eV": {"covered": {"rev-vdW-DF2": -2.37, "r²SCAN+rVV10": -2.5, "optB88-vdW": -2.48, "RPBE": -0.46, "range": "2.04 eV, 104% of their mean size (0.13 eV without RPBE)", "signs": "agree"}}, "entrance": "PET-MAD pressed the molecule through the layer onto the slab and lifted it off in several ways, and DFT relaxed only the highest point of the lowest one or two, with the height of its centre held and springs that keep its bonds from stretching far, which can raise it. A point whose layer then moved by over 0.8 Å is passed over, so the easiest way in may be lower. It lay 4.4 Å from the slab, and at -0.29 eV against the free molecule in rev-vdW-DF2. So no clear barrier over the gas was seen, but the potential may hide one further in. The layer moved by up to 0.4 Å in that relaxation, so a point further in may lie higher.", "in_rev-vdW-DF2": {"bonded": "Al to 1 Al and 1 Ni; I to 1 Al", "bonds_to_the_slab_Å": {"Al1–Ni(s)": [2.32], "Al1–Al(s)": [3.16], "I4–Al(s)": [3.13]}, "own_bonds_Å": {"Al1–I2": 2.65, "Al1–I3": 2.64, "Al1–I4": 2.68}, "bader_charge_e": -0.17, "bader_charges_e": {"Al1": 1.87, "I2": -0.68, "I3": -0.69, "I4": -0.68}, "work_function_eV": {"the_layer_alone": 3.62, "with_it": 4.19}, "wavenumbers_cm-1": "23 24 26 33 41 54 60 65 104 239 269 304", "to_the_nearest_spectators_Å": ["I3–H(l) 3.13", "I3–H(l) 3.20"], "structure_Å": "Al1 0.00 0.00 1.95; I2 -2.41 -0.11 3.05; I3 1.36 -1.90 3.18; I4 0.82 2.33 3.00; Al(s) -2.19 0.84 -0.16; Ni(s) 0.15 0.02 -0.36; Al(s) 0.21 2.48 -0.08; H(l) 0.47 -4.71 2.12; H(l) 4.11 -0.71 2.08"}, "notes": ["So that value says nothing of the layer's effect, and isn't given."], "doubts": ["Some of these results are doubtful; see the notes after them."], "notes_on_the_results": {"doubts": ["In rev-vdW-DF2 1 of 5 starts of AlI3* didn't stay as they were. The lowest of those became AlI2* + I*, 0.09 eV above the given state, which may be short-lived."]}, "run_times": ["a search for a fragment's layers with the learned potential PET-MAD (268 atoms): 5,467 s on 16 vCPUs (AMD EPYC).", "anneals by molecular dynamics, and relaxations with a learned potential, and not DFT (164 atoms): 91 s on one shared H100.", "relaxations with a learned potential, and not DFT, 2 runs (164 to 168 atoms): 1 to 2 s each on one shared H100.", "rev-vdW-DF2 relaxation of a slab in our DFT code, 9 runs (164 to 168 atoms): 277 to 2,529 s each on 16 vCPUs (AMD EPYC, Intel Xeon).", "rev-vdW-DF2 single point on a slab in our DFT code, with a search for lower electronic states, 4 runs (164 to 168 atoms): 57 to 1,313 s each on 16 vCPUs (AMD EPYC, Intel Xeon).", "a search for a fragment's poses with the learned potential PET-MAD (116 atoms): 779 s on 16 vCPUs (AMD EPYC).", "a search for a fragment's poses among spectators with the learned potential PET-MAD (168 atoms): 1,883 s on 16 vCPUs (Intel Xeon).", "r²SCAN+rVV10 single point on a slab in our DFT code, with a search for lower electronic states, 3 runs (164 to 168 atoms): 225 to 717 s each on 16 vCPUs (AMD EPYC, Intel Xeon).", "optB88-vdW single point on a slab in our DFT code, with a search for lower electronic states, 3 runs (164 to 168 atoms): 102 to 386 s each on 16 vCPUs (AMD EPYC, Intel Xeon).", "RPBE single point on a slab in our DFT code, with a search for lower electronic states, 3 runs (164 to 168 atoms): 79 to 323 s each on 16 vCPUs (AMD EPYC, Intel Xeon).", "rev-vdW-DF2 force constants of an adsorbate by finite differences in our DFT code (168 atoms): 2,097 s on 16 vCPUs (Intel Xeon).", "rev-vdW-DF2 relaxation with a molecule's height held in our DFT code, with the learned potential PET-MAD choosing the steps, 2 runs (168 atoms): 547 to 938 s each on 16 vCPUs (Intel Xeon)."]}